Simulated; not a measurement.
{"formula": "K3NdV2O8", "space_group": "P2_1/m", "property": "band gap", "method": {"name": "HSE06, without phonons or spin–orbit coupling", "program": "our DFT code"}, "notes": ["Real 4f levels can lie within the gap, and absorb light below it.", "Coordinates of k are in the reciprocal axes of the conventional cell.", "The remaining notes are on the crystal's structure and ground state.", "Nd is calculated as trivalent, with its 4f electrons held in the core, so their moment and levels are left out. Its PAW file is pslibrary's, regenerated with an added f projector that was set by agreement with VASP."], "caution": "The crystal's structure or ground state is in some doubt; see the notes after the results.", "values": {"band_gap_eV": 5.24, "gap_type": "indirect", "valence_top_at": "zone-boundary point k = (0.5, 0, 0)", "conduction_bottom_at": "zone-boundary point k = (0.5, 0, −0.5)", "least_direct_gap_eV": 5.27, "least_direct_gap_at": "zone-boundary point k = (0.5, 0, 0)"}, "structure": {"cell": {"a": 7.532, "b": 5.927, "c": 9.912, "beta": 90.72}, "sites": [["K", "2e", 0.0052, 0.25, 0.1911], ["K", "2e", 0.3129, 0.25, 0.9198], ["K", "2e", 0.8643, 0.25, 0.5875], ["Nd", "2e", 0.507, 0.25, 0.2921], ["V", "2e", 0.3062, 0.25, 0.5763], ["V", "2e", 0.7416, 0.25, 0.9134], ["O", "2e", 0.2088, 0.25, 0.4196], ["O", "2e", 0.5266, 0.25, 0.5437], ["O", "2e", 0.6726, 0.25, 0.0779], ["O", "2e", 0.9636, 0.25, 0.9073], ["O", "4f", 0.2497, 0.0129, 0.6652], ["O", "4f", 0.3386, 0.5127, 0.1672]], "relaxed_in": "r²SCAN", "starting_structure": "a calculated one from the Materials Project"}, "ground_state": {"method": "r²SCAN", "program": "our DFT code", "energy_above_hull_meV_per_atom": 0, "band_gap_eV": 4.04, "magnetic_order_without_4f_moments": "none"}, "notes_on_the_results": {"notes": ["The remaining notes are on the crystal's structure and ground state.", "Learned potentials relaxed some other structures of this formula and put them higher, and DFT didn't calculate them, so one may still be lower."], "on_the_method": {"known_error": "In our tests on 35 oxides of early transition metals to which it gave over 4 eV, HSE06's gap was always wider than the measured one, mostly an edge of absorption, by 1.0 eV on average."}}, "run_times": {"this_property": ["Our DFT code, HSE06 single point with band energies (28 atoms, 18 k-points, bands at 8 k-points): 5.7 min on 16 vCPUs (AMD EPYC)."]}}